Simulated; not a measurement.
{"material": "Be(0001) on KBr(001) (rock salt structure)", "family": "metal films on oxides and halides", "design": {"metal": "Be(0001)", "substrate": "KBr(001)"}, "interface": "Be(0001) on KBr(001) (rock salt structure)", "metal_structure": "hcp", "model": "A clean film on a clean face, at 0 K. It is strained to a common cell with at least six of its atoms to a layer, and never to a smaller one or a multiple of that, even where the two lattices match, so it usually meets the face at many different sites. The work of adhesion is the work to part them, or twice the metal's surface energy if that is less. The contact angle follows from it by the Young–Dupré equation.", "method": "r²SCAN+rVV10 with PAW, in the DFT code. The learned potential PET-MAD searched for the face's reconstruction and the film's placing, and DFT relaxed the lowest that it found, with the ceramic's lower half held and the film's outer layers rigid. There is no dipole correction. Each material's crystal, the ceramic's surface energy and the metal's were calculated once beforehand, and aren't among this design's timed runs. The crystals are from the DFT code, and a surface energy whose method isn't given above is from the DFT code.", "check_against_measurements": {"summary": "The work of adhesion was compared with published wetting, mostly read at second hand (Harding 1970, Ogino 1973, Li 1992, Gladkikh 2015, and others). Nearly all is of liquid drops, whose works were divided by 0.78, the median ratio of the liquids' measured tensions to the calculated surface energies. On 46 pairs, changes were 0.73 J/m² off, against 0.84 for predicting none, but changes of substrate alone were no better than predicting none, and Fe, Co and Ni on silica came out about 1 J/m² too low. So the least change is supported only for a change of metal. A single contact angle, fitted to all pairs, does better, at 0.60. Pairs that reacted in the laboratory were left out, though some are allowed here, such as Ti on MgO. The angle was not scored, and the height and the barrier are unchecked. Three pairs that were found later, on Y₂O₃ and BaTiO₃, were missed by 0.4 to 0.6 J/m², and leave those figures nearly as they are. Only 16 of the listed crystals were compared, so the rest are unchecked, as are films of Sb, Bi and compounds.", "properties": {"work of adhesion": {"bar": "missed, with an error in a change of 0.73 J/m² where at most 0.45 was allowed, and 73% of signs right where 80% were needed", "least_change_taken_as_resolved": "0.8 J/m²"}}, "failed": {"a work of adhesion's change between two substrates": "an error in a change of 0.68 J/m², against a bar of 0.45 and 0.60 for predicting no change"}}, "work_of_adhesion_J_per_m2": 0.25, "work_to_part_J_per_m2": 0.25, "work_to_part_before_sides_relax_J_per_m2": 0.26, "work_to_part_by_PET_MAD_J_per_m2": 0.13, "given_back_as_sides_relax_J_per_m2": {"film": 0.01, "ceramic": 0.0}, "contact_angle_degrees": 151, "metal_surface_energy_J_per_m2": 1.99, "ceramic_surface_energy_mean_of_both_faces_J_per_m2": 0.19, "first_layer_above_highest_ceramic_atom_angstrom": 3.44, "first_layer_to_nearest_ceramic_atom": {"Be–Br": {"least_angstrom": 3.43, "mean_angstrom": 3.92, "film_atoms": 15, "film_atoms_near_the_least": 5, "near_means_within_angstrom": 0.35}, "Be–K": {"least_angstrom": 3.52, "mean_angstrom": 3.92, "film_atoms": 15, "film_atoms_near_the_least": 8, "near_means_within_angstrom": 0.35}}, "in_the_top_angstrom_of_a_cell_of_the_bare_face": "1 Br and 1 K", "area_angstrom2": 64.1, "film_principal_strains": [0.0019, -0.0359], "angle_as_laid_between_film_shortest_in_plane_bond_and_face_shortest_repeat_degrees": 15.9, "k_mesh": [4, 3, 1], "electron_barrier_with_HSE06_edges_eV": 3.83, "ceramic_HSE06_gap_on_its_mesh_eV": 5.69, "barrier_range_over_the_middle_atoms_eV": 0.04, "barrier_definition": "The bulk's HSE06 conduction edge, lined up on the electrostatic potential at the slab's middle atoms, less the slab's r²SCAN+rVV10 Fermi level. The range is the span of those atoms' line-ups. That span is between single sites of a thin, relaxed slab, and isn't the mean's error. In 173 test designs the innermost atoms alone moved the mean by at most about 0.25 eV.", "crystals": ["KBr is indexed in Fm-3m, with a = 6.537 Å, as DFT relaxed it. It started from the Crystallography Open Database's entry 9008650, which PET-MAD relaxed first."], "structure_relaxed_by_PET_MAD": {"cell_angstrom": [[4.622, 4.622, 0.0], [-9.244, 4.622, 0.0], [0.0, 0.0, 26.54]], "elements": ["Br", "Br", "Br", "K", "K", "K", "Br", "Br", "Br", "K", "K", "K", "Br", "Br", "Br", "K", "K", "K", "Be", "Be", "Be", "Be", "Be", "Be", "Be", "Be", "Be", "Be", "Be", "Be", "Be", "Be", "Be", "Be", "Be", "Be", "Be", "Be", "Be", "Be", "Be", "Be", "Be", "Be", "Be", "Be", "Be", "Be", "Be", "Be", "Be", "Be", "Be", "Be", "Be", "Be", "Be", "Be", "Be", "Be", "Be", "Be", "Be", "Be", "Be", "Be", "Be", "Be", "Be", "Be", "Be", "Be", "Be", "Be", "Be", "Be", "Be", "Be"], "positions_angstrom": [[-2.311, 6.929, 5.5], [-6.933, 6.929, 5.5], [-2.311, 2.307, 5.5], [-4.62, 4.617, 5.517], [-4.62, 9.239, 5.517], [0.002, 4.617, 5.517], [-4.622, 4.622, 8.8], [0.0, 0.0, 8.8], [0.0, 4.622, 8.8], [-2.311, 6.933, 8.8], [2.311, 2.311, 8.8], [-2.311, 2.311, 8.8], [-2.292, 6.957, 12.051], [2.306, 2.3, 12.034], [-2.318, 2.308, 12.03], [-4.594, 4.645, 12.187], [-9.264, 4.613, 12.206], [-0.007, 4.608, 12.206], [-4.857, 7.101, 15.586], [-3.319, 8.645, 15.604], [-5.471, 9.258, 15.618], [-7.631, 9.871, 15.59], [-9.787, 10.487, 15.607], [-11.949, 11.102, 15.548], [-1.776, 10.178, 15.575], [-3.939, 10.796, 15.59], [-6.084, 11.415, 15.561], [-8.254, 12.032, 15.572], [-10.4, 12.652, 15.587], [-7.015, 7.725, 15.556], [-4.549, 12.956, 15.618], [-6.705, 13.576, 15.588], [-8.863, 14.187, 15.622], [-3.607, 7.386, 17.436], [-2.065, 8.928, 17.443], [-4.223, 9.545, 17.449], [-6.38, 10.161, 17.437], [-8.536, 10.777, 17.44], [-10.695, 11.393, 17.431], [-0.526, 10.468, 17.441], [-2.683, 11.085, 17.427], [-4.84, 11.7, 17.443], [-6.997, 12.318, 17.429], [-9.154, 12.933, 17.446], [-5.765, 8.002, 17.439], [-7.92, 8.62, 17.444], [-10.078, 9.236, 17.447], [-7.611, 14.476, 17.442], [-4.864, 7.099, 19.255], [-3.323, 8.64, 19.255], [-5.48, 9.256, 19.255], [-7.637, 9.872, 19.255], [-9.794, 10.488, 19.255], [-11.951, 11.105, 19.255], [-1.782, 10.18, 19.255], [-3.939, 10.797, 19.255], [-6.096, 11.413, 19.255], [-8.253, 12.029, 19.255], [-10.41, 12.646, 19.255], [-7.021, 7.715, 19.255], [-4.556, 12.954, 19.255], [-6.713, 13.57, 19.255], [-8.87, 14.186, 19.255], [-3.631, 7.407, 21.04], [-2.091, 8.948, 21.04], [-4.248, 9.564, 21.04], [-6.404, 10.18, 21.04], [-8.562, 10.797, 21.04], [-10.718, 11.413, 21.04], [-0.55, 10.488, 21.04], [-2.707, 11.105, 21.04], [-4.864, 11.721, 21.04], [-7.021, 12.337, 21.04], [-9.178, 12.954, 21.04], [-5.788, 8.023, 21.04], [-7.945, 8.64, 21.04], [-10.102, 9.256, 21.04], [-7.637, 14.494, 21.04]]}, "structure_relaxed_by_DFT": {"cell_angstrom": [[4.622, 4.622, 0.0], [-9.244, 4.622, 0.0], [0.0, 0.0, 26.54]], "elements": ["Br", "Br", "Br", "K", "K", "K", "Br", "Br", "Br", "K", "K", "K", "Br", "Br", "Br", "K", "K", "K", "Be", "Be", "Be", "Be", "Be", "Be", "Be", "Be", "Be", "Be", "Be", "Be", "Be", "Be", "Be", "Be", "Be", "Be", "Be", "Be", "Be", "Be", "Be", "Be", "Be", "Be", "Be", "Be", "Be", "Be", "Be", "Be", "Be", "Be", "Be", "Be", "Be", "Be", "Be", "Be", "Be", "Be", "Be", "Be", "Be", "Be", "Be", "Be", "Be", "Be", "Be", "Be", "Be", "Be", "Be", "Be", "Be", "Be", "Be", "Be"], "positions_angstrom": [[-2.311, 6.929, 5.5], [-6.933, 6.929, 5.5], [-2.311, 2.307, 5.5], [-4.62, 4.617, 5.517], [-4.62, 9.239, 5.517], [0.002, 4.617, 5.517], [-4.622, 4.622, 8.8], [0.0, 0.0, 8.8], [0.0, 4.622, 8.8], [-2.311, 6.933, 8.8], [2.311, 2.311, 8.8], [-2.311, 2.311, 8.8], [-2.32, 6.926, 12.08], [2.309, 2.313, 12.074], [-2.31, 2.312, 12.074], [-4.627, 4.618, 12.068], [-9.248, 4.622, 12.068], [-0.0, 4.622, 12.068], [-4.862, 7.099, 15.529], [-3.324, 8.648, 15.54], [-5.476, 9.258, 15.547], [-7.637, 9.872, 15.531], [-9.788, 10.486, 15.535], [-11.951, 11.104, 15.458], [-1.776, 10.176, 15.513], [-3.944, 10.796, 15.528], [-6.09, 11.412, 15.475], [-8.26, 12.033, 15.514], [-10.406, 12.653, 15.524], [-7.02, 7.722, 15.475], [-4.557, 12.957, 15.55], [-6.709, 13.577, 15.529], [-8.869, 14.188, 15.553], [-3.608, 7.387, 17.364], [-2.067, 8.93, 17.378], [-4.226, 9.544, 17.381], [-6.381, 10.162, 17.373], [-8.54, 10.777, 17.375], [-10.696, 11.393, 17.361], [-0.527, 10.468, 17.38], [-2.684, 11.086, 17.356], [-4.843, 11.702, 17.377], [-6.997, 12.318, 17.356], [-9.155, 12.935, 17.378], [-5.765, 8.005, 17.371], [-7.922, 8.62, 17.373], [-10.078, 9.237, 17.382], [-7.614, 14.476, 17.375], [-4.862, 7.098, 19.197], [-3.321, 8.639, 19.197], [-5.478, 9.255, 19.197], [-7.635, 9.872, 19.197], [-9.792, 10.488, 19.197], [-11.949, 11.104, 19.197], [-1.78, 10.18, 19.197], [-3.937, 10.796, 19.197], [-6.094, 11.412, 19.197], [-8.251, 12.029, 19.197], [-10.408, 12.645, 19.197], [-7.018, 7.715, 19.197], [-4.553, 12.953, 19.197], [-6.71, 13.569, 19.197], [-8.867, 14.186, 19.197], [-3.629, 7.407, 20.982], [-2.088, 8.947, 20.982], [-4.245, 9.564, 20.982], [-6.402, 10.18, 20.982], [-8.559, 10.796, 20.982], [-10.716, 11.412, 20.982], [-0.548, 10.488, 20.982], [-2.705, 11.104, 20.982], [-4.862, 11.721, 20.982], [-7.018, 12.337, 20.982], [-9.176, 12.953, 20.982], [-5.786, 8.023, 20.982], [-7.943, 8.639, 20.982], [-10.1, 9.255, 20.982], [-7.635, 14.494, 20.982]]}, "run_times": ["search of a film's placings with PET-MAD (78 atoms): 53 s on 16 vCPUs (AMD EPYC).", "r²SCAN+rVV10 relaxation of a slab, 5 runs (18 to 78 atoms): 22 to 64 s each on 16 vCPUs (AMD EPYC, Intel Xeon).", "r²SCAN+rVV10 relaxation of a joined cell (78 atoms): 55 s on 16 vCPUs (AMD EPYC).", "r²SCAN+rVV10 relaxation of a bare slab, 2 runs (18 atoms): 27 to 34 s each on 16 vCPUs (AMD EPYC).", "r²SCAN+rVV10 relaxation of a bare film in the DFT code, 2 runs (60 atoms): 28 to 42 s each on 16 vCPUs (AMD EPYC).", "r²SCAN+rVV10 single point of a crystal (2 atoms): 4 s on 16 vCPUs (AMD EPYC).", "HSE06 single point of a crystal (2 atoms): 8 s on 16 vCPUs (AMD EPYC).", "r²SCAN+rVV10 single point of a joined cell (78 atoms): 12 s on 16 vCPUs (AMD EPYC)."]}